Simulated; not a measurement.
{"formula": "Ag2GeF6", "space_group": "P2_1/c", "property": "Seebeck coefficient against doping and temperature", "of": {"carriers": "holes"}, "method": {"name": "Boltzmann equation at a constant relaxation time, on r²SCAN's bands with spin–orbit coupling", "program": "The DFT code and BoltzTraP2 26.3.1", "known_error": "In our only tests with gaps over 1 eV in r²SCAN, on three oxides and TiCoSb, whose gaps reach 2.2 eV, it fell short of all 14 measured coefficients, typically by a third."}, "notes": ["BoltzTraP2 interpolated the bands from 145 k-points that symmetry leaves distinct, and misses further points near the edges by about 1 meV.", "Each mass is that of one parabolic band with as many holes and the same conductivity or Seebeck coefficient.", "The values without an axis are for grains of all orientations side by side. In so low a symmetry the axes are the conductivity's principal ones, which are found anew at each doping and temperature.", "While one sign of carrier conducts, the coefficient depends on how the relaxation time changes with energy, and not on its length. The second set of values has scattering in proportion to the density of states, which in doped crystals missed measurements by more, nearly always falling short, and sometimes had the wrong sign.", "Doping only moves the Fermi level in the static crystal's bands, which is crude at 10²¹ per cm³. Phonon drag and polarons are left out, and whether the crystal can be so doped or so heated isn't calculated.", "The remaining notes are on the crystal's structure and ground state.", "r²SCAN puts Cu's and Ag's filled d levels too high, so such a compound's gap is typically 1 to 2 eV too narrow, and can close."], "caution": "Some of these results are doubtful; see the notes after them.", "structure": {"cell": {"a": 5.421, "b": 7.122, "c": 7.275, "beta": 121.33}, "sites": [["Ag", "4e", 0.2906, 0.061, 0.6703], ["Ge", "2a", 0, 0, 0], ["F", "4e", 0.2015, 0.716, 0.5627], ["F", "4e", 0.1409, 0.0374, 0.2821], ["F", "4e", 0.308, 0.1254, 1.0257]], "relaxed_in": "r²SCAN", "starting_structure": "a calculated one from the Alexandria database"}, "values": {"net_doping_per_cm3": [1e+18, 1e+19, 1e+20, 1e+21], "seebeck_coefficient_microvolt_per_K": {"300 K": [798, 600, 402, 207], "600 K": [861, 663, 465, 266], "900 K": [893, 695, 496, 298]}, "seebeck_coefficient_with_scattering_by_density_of_states_microvolt_per_K": {"300 K": [745, 546, 348, 155], "600 K": [829, 630, 432, 235], "900 K": [871, 672, 474, 276]}, "seebeck_coefficient_by_axis_microvolt_per_K": {"best conducting": {"300 K": [797, 598, 400, 205], "600 K": [854, 655, 457, 258], "900 K": [884, 686, 487, 288]}, "second": {"300 K": [794, 595, 397, 202], "600 K": [867, 668, 470, 273], "900 K": [899, 701, 502, 304]}, "third": {"300 K": [832, 634, 436, 241], "600 K": [892, 694, 496, 298], "900 K": [927, 728, 530, 332]}}, "conductivity_over_relaxation_time_1e18_per_ohm_m_s": {"300 K": [0.0016, 0.016, 0.15, 1.4], "600 K": [0.00078, 0.0077, 0.077, 0.73], "900 K": [0.0005, 0.005, 0.05, 0.48]}, "conductivity_over_relaxation_time_by_axis_1e18_per_ohm_m_s": {"best conducting": {"300 K": [0.0029, 0.029, 0.29, 2.6], "600 K": [0.0014, 0.014, 0.14, 1.3], "900 K": [0.00087, 0.0087, 0.087, 0.83]}, "second": {"300 K": [0.0014, 0.014, 0.14, 1.2], "600 K": [0.0007, 0.007, 0.07, 0.66], "900 K": [0.00047, 0.0047, 0.046, 0.45]}, "third": {"300 K": [0.00035, 0.0035, 0.035, 0.33], "600 K": [0.00022, 0.0022, 0.022, 0.22], "900 K": [0.00017, 0.0017, 0.017, 0.17]}}, "fermi_level_below_the_valence_band_top_eV": {"300 K": [-0.19, -0.13, -0.07, -0.01], "600 K": [-0.44, -0.33, -0.21, -0.08], "900 K": [-0.71, -0.53, -0.35, -0.17]}, "conductivity_mass_in_electron_masses": {"300 K": [18, 18, 18, 20], "600 K": [36, 36, 37, 39], "900 K": [56, 56, 56, 58]}, "seebeck_mass_in_electron_masses": {"300 K": [11, 11, 11, 10], "600 K": [8.6, 8.6, 8.6, 8.4], "900 K": [7.4, 7.4, 7.4, 7.2]}, "highest_power_factor_over_relaxation_time_1e10_W_per_m_K2_s": {"300 K": 5.9, "600 K": 5.2, "900 K": 4.3}, "doping_at_that_power_factor_per_cm3": {"300 K": 1e+21, "600 K": 1e+21, "900 K": 1e+21}, "seebeck_coefficient_at_that_power_factor_microvolt_per_K": {"300 K": 207, "600 K": 266, "900 K": 298}, "gap_of_these_bands_eV": 2.31}, "ground_state": {"method": "r²SCAN", "program": "dft", "energy_above_hull_meV_per_atom": 0, "magnetic_order": "none"}, "notes_on_the_results": {"notes": ["The holes are so heavy that they may hop rather than move in bands, which the calculation assumes.", "The bands have a gap of 2.31 eV, against a gap of 2.42 eV without spin–orbit coupling.", "Within 0.3 eV of their top, the valence bands have maxima at Γ (one valley), at Γ (one valley, 0.05 eV lower), at the zone-boundary point k = (0.5, 0.5, −0.5) (one valley, 0.09 eV lower), at the zone-boundary point k = (0.5, 0.5, −0.5) (one valley, 0.13 eV lower) and further off at other points. Here k is in the reciprocal axes of the conventional cell. Valleys with a barrier of under 15 meV between them count as one.", "The highest power factor is sought among the dopings of 10¹⁷ to 10²¹ per cm³ that give the coefficient the carriers' own sign, and leave the Fermi level within 0.5 eV of the gap. At 300, 600 and 900 K it is still rising at one of those limits.", "The remaining notes are on the crystal's structure and ground state.", "The crystal's relaxation moved far from the starting structure."]}, "run_times": {"this_property": ["r²SCAN+SOC single point with band energies, 3 runs (18 atoms, 40 k-points): from 26 s (bands at 53 k-points) to 49 s (bands at 74 k-points) on 16 vCPUs (Intel Xeon), summing to 1.7 min.", "BoltzTraP2, band interpolation and Boltzmann transport (18 atoms, 20 bands, 145 irreducible k-points): 11 s on 4 vCPUs (Intel Xeon).", "BoltzTraP2, band interpolation and search for valleys (18 atoms, 20 bands, 145 irreducible k-points): 6 s on 4 vCPUs (Intel Xeon).", "Together these used 28 vCPU-minutes."]}}